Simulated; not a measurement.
{"material": "amorphous Ti₄₃La₃₁Ta₂₁Nb₅ oxide", "family": "optical oxide films and glasses", "design": {"base": "Ti", "second": "Nb", "second_percent": 5, "third": "Ta", "third_percent": 21, "fourth": "La", "fourth_percent": 31}, "nominal_atomic_percent": {"La": 10.42, "Nb": 1.68, "O": 66.39, "Ta": 7.06, "Ti": 14.45}, "method": "One cell of this glass, which learned potentials quenched from the melt and DFT then relaxed. One cell's values scatter about the glass's. Springs kept the hot anions from pairing. So fast a quench leaves more disorder than a real glass has, and the composition may really crystallise or unmix. VASP then calculated the cells in r²SCAN+rVV10 at one k-point, without spin. A cell counts as relaxed if no force is over 0.15 eV/Å. A learned potential proposes how the ions follow a strain or a field, and directions in which it slides are pinned. That can leave one cell's modulus a fifth too high. The moduli are Voigt's averages, an upper bound. Neighbours are counted within 1.32 times the cation's usual distance to its three nearest anions, and their means are over the cations. The mean bond length averages each kind of bond's median. The formation energy is from the elements' crystals and molecules, whose runs had their own cutoff and k-meshes, with no correction. The electrons' responses are plain r²SCAN's. The spectrum is of independent electrons on a finer mesh, with the empty bands raised by HSE06's shift. Tauc's line is fitted where α is 30,000 to 200,000 per cm, and no gap is given where it ends well below the cells' lowest transitions. The index is at 633 nm, from ε∞ in a finite field, with that spectrum's dispersion.", "check_against_measurements": {"summary": "Against measurements on dense films and bulk glasses of oxides and oxynitrides, this method's mean error, and its root-mean-square error in a change, were: density 1% low and 5% (45 cases); Young's modulus 18% low and 21% (29 cases); index 1% high and 3% (34 cases); dielectric constant κ 3% low and 37% (76 cases); Tauc gap 13% low and 23% (31 cases, and 1 with no value). Over amorphous materials of all sorts, they were 1% high and 2% for 50 bond lengths, and 1% high and 13% for 53 coordination numbers. No formation energy or thermal conductivity was compared.", "properties": {"density": {"bar": "met", "least_change_taken_as_resolved": "12%"}, "Young's modulus": {"bar": "missed, with an error in a change of 21% (23% among films), against a bar of 11% and 64% for predicting no change", "least_change_taken_as_resolved": "26%"}, "refractive index": {"bar": "missed, with an error in a change of 4.1% among films, against a bar of 3.5% and 19% for predicting no change", "least_change_taken_as_resolved": "7%"}, "dielectric constant κ": {"bar": "missed, with an error in a change of 37% (45% among films), against a bar of 15% and 90% for predicting no change", "least_change_taken_as_resolved": "57%"}, "Tauc gap": {"bar": "missed, with an error in a change of 23%, against a bar of 9% and 39% for predicting no change", "least_change_taken_as_resolved": "26%"}, "mean bond length": {"bar": "missed, with an error in a change of 2.7% among films, against a bar of 2% and 22% for predicting no change", "least_change_taken_as_resolved": "4%"}, "mean coordination number": {"bar": "missed, with an error in a change of 13% (15% among films), against a bar of 10% and 69% for predicting no change", "least_change_taken_as_resolved": "17%"}}}, "known_limit": "In the comparison with measurements, five of nine films with much La or Zr had a calculated κ of 1.6 to 1.8 times the measured one, though two of LaLuO₃ had a third too little. So a rise in κ that comes from adding either may not be real.", "atoms_in_the_cell": {"La": 11, "Nb": 2, "O": 69, "Ta": 7, "Ti": 15}, "density_g_per_cm3": 5.954, "mean_coordination": 6.371, "mean_bond_length_angstrom": 2.172, "formation_energy_ev_per_atom": -3.419, "static_dielectric_constant": 29.296, "refractive_index": 2.229, "tauc_gap_ev": 4.378, "electronic_dielectric_constant": 4.745, "hse06_gap_between_levels_at_gamma_ev": 4.197, "failures": ["It gave no elastic constants. They came out unstable, which this method's noise can cause."], "structure_from_the_learned_potential": {"cubic_cell_side_angstrom": 11.058, "positions_angstrom": {"La": [[6.012, 8.262, 2.081], [2.685, 2.491, 1.52], [4.799, 7.392, 6.349], [8.684, 7.645, 7.274], [3.034, 9.704, 10.074], [3.271, 5.802, 2.988], [6.475, 4.343, 0.18], [6.316, 1.595, 3.123], [10.02, 2.808, 1.841], [0.825, 5.322, 5.72], [1.165, 2.46, 9.106]], "Nb": [[0.962, 6.937, 8.891], [10.072, 10.25, 10.067]], "O": [[10.59, 7.037, 4.66], [10.324, 10.66, 3.544], [4.928, 5.767, 9.899], [1.446, 9.407, 3.724], [0.886, 1.41, 2.852], [3.792, 8.131, 3.291], [1.58, 9.146, 1.028], [9.851, 2.735, 8.968], [4.797, 8.443, 8.488], [5.86, 5.195, 5.435], [10.631, 8.225, 10.345], [0.774, 2.67, 0.335], [9.857, 6.476, 1.021], [0.254, 4.94, 9.391], [6.584, 6.364, 7.687], [6.656, 9.109, 6.686], [1.05, 6.485, 2.414], [3.029, 2.605, 6.671], [2.508, 6.113, 8.357], [10.922, 6.761, 7.391], [1.727, 3.457, 4.247], [5.581, 5.902, 2.476], [5.305, 10.344, 3.788], [2.429, 0.66, 4.827], [0.619, 0.016, 9.547], [8.431, 1.014, 1.978], [7.068, 6.918, 0.184], [0.525, 9.217, 6.118], [7.299, 3.816, 2.272], [8.895, 9.078, 5.29], [8.899, 0.6, 10.053], [10.294, 8.426, 2.525], [5.919, 10.967, 1.253], [8.697, 5.043, 6.355], [3.04, 3.65, 9.704], [7.255, 0.451, 5.144], [3.276, 4.826, 0.965], [9.959, 9.761, 8.209], [8.092, 6.313, 3.333], [0.45, 0.829, 6.586], [3.267, 5.337, 5.563], [7.719, 9.572, 3.055], [8.946, 4.095, 0.132], [5.269, 10.652, 9.67], [5.731, 3.282, 7.024], [7.486, 3.317, 4.644], [11.019, 3.332, 6.187], [2.532, 0.096, 7.958], [5.121, 2.512, 1.157], [8.983, 6.39, 9.363], [4.723, 8.232, 0.056], [8.644, 9.304, 0.43], [3.587, 9.689, 5.803], [2.925, 10.972, 2.337], [7.403, 0.451, 8.009], [1.548, 8.718, 8.515], [1.777, 6.764, 10.782], [10.236, 4.654, 3.522], [5.184, 0.263, 7.186], [9.98, 2.101, 4.326], [6.647, 2.106, 10.086], [6.205, 7.973, 4.542], [4.574, 3.689, 3.699], [10.724, 10.827, 0.957], [3.396, 0.944, 10.856], [7.317, 8.66, 9.224], [4.959, 1.737, 5.245], [8.208, 2.413, 6.94], [7.674, 4.072, 8.856]], "Ta": [[4.414, 3.739, 5.561], [3.47, 9.88, 3.912], [3.473, 0.717, 6.461], [0.782, 1.959, 4.855], [5.314, 1.001, 10.994], [10.651, 8.958, 4.508], [9.102, 10.339, 2.036]], "Ti": [[5.706, 7.48, 9.83], [0.64, 7.573, 1.04], [8.156, 1.975, 8.917], [1.083, 10.588, 2.311], [9.529, 4.52, 9.574], [8.842, 7.396, 10.875], [6.324, 9.96, 8.339], [6.789, 5.011, 3.551], [7.016, 9.543, 4.872], [0.655, 10.357, 7.553], [9.074, 3.265, 5.534], [9.894, 6.307, 2.997], [6.542, 1.425, 6.457], [7.056, 4.699, 7.161], [3.141, 5.292, 10.24]]}}, "structure_relaxed_by_dft": {"cubic_cell_side_angstrom": 11.023, "positions_angstrom": {"La": [[5.979, 8.188, 2.105], [2.674, 2.466, 1.573], [4.762, 7.357, 6.323], [8.643, 7.619, 7.237], [3.022, 9.693, 10.079], [3.233, 5.749, 2.988], [6.448, 4.337, 0.208], [6.26, 1.587, 3.124], [9.992, 2.737, 1.804], [0.817, 5.306, 5.731], [1.23, 2.411, 9.065]], "Nb": [[0.96, 6.931, 8.852], [10.022, 10.224, 10.026]], "O": [[10.56, 6.999, 4.612], [10.258, 10.62, 3.549], [4.915, 5.76, 9.868], [1.436, 9.386, 3.732], [0.878, 1.376, 2.852], [3.748, 8.078, 3.327], [1.547, 9.127, 1.014], [9.868, 2.729, 8.941], [4.79, 8.429, 8.462], [5.842, 5.173, 5.411], [10.604, 8.202, 10.282], [0.807, 2.683, 0.34], [9.813, 6.482, 1.01], [0.291, 4.955, 9.343], [6.56, 6.34, 7.667], [6.636, 9.091, 6.67], [1.01, 6.44, 2.393], [2.956, 2.612, 6.589], [2.511, 6.142, 8.275], [10.882, 6.762, 7.356], [1.71, 3.499, 4.144], [5.553, 5.838, 2.469], [5.295, 10.297, 3.806], [2.488, 0.7, 4.733], [0.623, 0.005, 9.534], [8.364, 1.009, 2.006], [7.038, 6.88, 0.195], [0.528, 9.173, 6.108], [7.29, 3.791, 2.3], [8.86, 9.043, 5.283], [8.88, 0.641, 10.055], [10.29, 8.445, 2.481], [5.873, 10.947, 1.272], [8.675, 5.029, 6.32], [3.078, 3.663, 9.57], [7.238, 0.435, 5.145], [3.254, 4.794, 0.934], [9.92, 9.768, 8.167], [8.052, 6.321, 3.287], [0.566, 0.815, 6.533], [3.251, 5.344, 5.542], [7.685, 9.497, 3.047], [8.936, 4.074, 0.139], [5.26, 10.613, 9.67], [5.705, 3.27, 7.033], [7.429, 3.265, 4.685], [11.003, 3.31, 6.17], [2.557, 0.125, 7.994], [5.098, 2.528, 1.165], [8.969, 6.362, 9.317], [4.709, 8.215, 0.07], [8.624, 9.281, 0.408], [3.533, 9.704, 5.799], [2.916, 10.905, 2.288], [7.366, 0.46, 8.02], [1.559, 8.722, 8.473], [1.784, 6.768, 10.734], [10.134, 4.596, 3.514], [5.168, 0.266, 7.184], [9.968, 2.065, 4.33], [6.617, 2.118, 10.054], [6.168, 7.933, 4.549], [4.521, 3.634, 3.698], [10.66, 10.856, 0.963], [3.362, 0.982, 10.801], [7.315, 8.631, 9.206], [4.941, 1.725, 5.274], [8.229, 2.376, 6.927], [7.688, 4.056, 8.82]], "Ta": [[4.386, 3.715, 5.566], [3.445, 9.864, 3.875], [3.463, 0.682, 6.439], [0.832, 1.971, 4.829], [5.286, 1.021, 10.961], [10.616, 8.927, 4.5], [9.046, 10.299, 2.029]], "Ti": [[5.686, 7.462, 9.807], [0.607, 7.545, 1.016], [8.142, 1.982, 8.896], [1.039, 10.53, 2.292], [9.536, 4.494, 9.545], [8.789, 7.376, 10.809], [6.292, 9.922, 8.32], [6.782, 4.999, 3.555], [6.996, 9.516, 4.861], [0.686, 10.306, 7.547], [9.06, 3.227, 5.498], [9.87, 6.251, 2.975], [6.535, 1.427, 6.451], [7.04, 4.683, 7.128], [3.134, 5.276, 10.184]]}}, "run_times": ["melt and quench on the learned potential PET-MAD-S 1.6 (with VASP's single points, to correct its pressure), 6 runs (98 to 104 atoms): 4,881 to 13,290 s each on 4 vCPUs (Intel Xeon).", "r²SCAN+rVV10 relaxation in VASP, 6 runs (98 to 104 atoms): 1,000 to 2,922 s each on 16 vCPUs (AMD EPYC, Intel Xeon).", "r²SCAN response to a field in VASP, 4 runs (98 to 104 atoms): 3,378 to 5,122 s each on 16 vCPUs (AMD EPYC).", "r²SCAN+rVV10 force constants in VASP, 4 runs (98 to 104 atoms): 697 to 1,717 s each on 16 vCPUs (AMD EPYC, Intel Xeon).", "r²SCAN+rVV10 elastic constants in VASP, with no result: 1,606 s on 16 vCPUs (Intel Xeon).", "HSE06 levels in VASP, 4 runs (98 to 104 atoms): 271 to 594 s each on 16 vCPUs (AMD EPYC, Intel Xeon).", "r²SCAN optical spectrum in VASP, 4 runs (98 to 104 atoms): 1,117 to 1,932 s each on 16 vCPUs (AMD EPYC).", "r²SCAN response to a field in VASP (again, by damped steps, as the Born charges had missed their sum rule) (98 atoms): 1,943 s on 16 vCPUs (Intel Xeon).", "r²SCAN+rVV10 elastic constants in VASP, 5 runs (98 to 104 atoms): 1,268 to 4,589 s each on 16 vCPUs (AMD EPYC, Intel Xeon)."]}